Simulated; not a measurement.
{"formula": "NaMg2InF8", "space_group": "Cmmm", "property": "spin–orbit splittings at the band edges", "method": {"name": "r²SCAN with spin–orbit coupling", "program": "dft", "known_error": "In our tests on 11 semiconductors with no atom heavier than tellurium, r²SCAN's split-off energies were typically 5% under the measured ones (in Carrier and Wei, arXiv:cond-mat/0403409), while its gaps are usually too narrow, and its spin splittings have had only one test against measurement (Sakano et al., arXiv:1205.3005)."}, "notes": ["The bands, and so the gap, were made self-consistent with spin–orbit coupling, with no atom moved.", "The crystal has an inversion, which with time reversal keeps every level twofold, so no band's spins are split.", "Coordinates of k are in the reciprocal axes of the conventional cell.", "The remaining notes are on the crystal's structure and ground state.", "The gap of a halide in r²SCAN is typically 25 to 35% too narrow, by our tests."], "structure": {"cell": {"a": 6.805, "b": 6.86, "c": 6.364}, "sites": [["Na", "2a", 0, 0, 0], ["Mg", "4l", 0, 0.5, 0.2392], ["In", "2d", 0, 0, 0.5], ["F", "4i", 0, 0.3183, 0], ["F", "4j", 0, 0.3102, 0.5], ["F", "8o", 0.2113, 0, 0.2685]], "relaxed_in": "r²SCAN", "starting_structure": "a calculated one from the Alexandria database"}, "values": {"r²SCAN_gap_without_the_coupling_eV": 5.85, "r²SCAN_gap_with_the_coupling_eV": 5.85, "valence_top_at": "zone-boundary point k = (0, 0, 0.5)", "conduction_bottom_at": "Γ", "valence_spin_splitting_meV": 0, "valence_spin_splitting_coefficient_α_eV_Å": 0, "conduction_spin_splitting_meV": 0, "conduction_spin_splitting_coefficient_α_eV_Å": 0}, "ground_state": {"method": "r²SCAN", "program": "dft", "energy_above_hull_meV_per_atom": 28, "magnetic_order": "none"}, "notes_on_the_results": {"notes": ["Without the coupling, the valence edge at the zone-boundary point k = (0, 0, 0.5) has three levels within 128 meV. With it, the second pair of levels there lies 119 meV lower than the first, and the third 131 meV lower. The closest fit to one threefold level has a split-off energy of under 1 meV. That doesn't count as a value, since unrelated levels can fit so small an energy by chance.", "Without the coupling, the conduction edge isn't a threefold level that lies clear of the other bands, so it gets no split-off energy."]}, "run_times": {"this_property": ["r²SCAN+SOC single point with band energies (12 atoms, 72 k-points, with a search for the band edges over many further k-points): 6 s on 16 vCPUs (AMD EPYC)."]}}